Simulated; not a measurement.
{"film": "amorphous In–Zn oxide (In:Zn = 2:1)", "defect": "one added H", "method": "Plane-wave PAW DFT in VASP 6.6.1, with the potentials In_d, Ga_d_GW, Zn, O and H, at 450 eV, in a periodic amorphous cell of about 72 metal atoms, made self-consistent at the one k-point (¼, ¼, ¼). Each run begins with a rough one in PBEsol, which in a charged cell gives a BRMIX warning, as it starts from neutral atoms. Every run is a single point at a structure that r²SCAN relaxed in our DFT code, in a cell that a learned potential had quenched. A defect's structure is a minimum from a search about one site. It needn't be the lowest there, nor its charge the stable one. The cell has one defect for about 100 O, and a uniform background cancels any charge. Its O are matched to the perfect film's by the least movement, which also names any vacant site, and a distance from the defect is from the nearest of that site and its H. r²SCAN and LAK are meta-GGAs, and HSE06 is a screened hybrid. A quadrupole coupling, as NMR sees it, is C_Q = eQV_zz/h, where V_zz is the largest principal value in size of the electric field gradient at the nucleus, with the atoms at rest and no spin. η is that tensor's asymmetry, from 0 to 1, and near 1 the sign of C_Q means little. Q is 2.85783 for ²H, −25.58 for ¹⁷O, 772 for ¹¹⁵In, 107 for ⁷¹Ga and 122 for ⁶⁷Zn, in mb (Pyykkö, Mol. Phys. 116, 1328, 2018), the last good to 8%. The cores are frozen, so their polarisation is left out. The atoms described are any H, any hydroxyl's O, the nearest metal to any H on metal and, where electrons are trapped, the nearby metal or pair of metals whose spheres gain most s electrons in r²SCAN. Beside an H, those must also match the metals that hold the electrons in our DFT code. If that leaves no O or no metal, the most changed one is added, which is that within 4 Å whose 1s level the defect moves most, up or down. In, Ga and Zn count as bonded to O within 2.65, 2.35 and 2.5 Å, and to H within 2.45, 2.2 and 2.25, and H to O within 1.3.", "film's_making": "The film is modelled by 8 cubic, periodic and stoichiometric cells of 168 atoms, with no surface and no hydrogen of their own. A learned potential cooled each from a melt, at 30 K/ps from 1,900 to 700 K, at no pressure. Most compositions were cooled more slowly, but those like this one then tend to crystallise. r²SCAN relaxed the cells to zero pressure, though a cube keeps a shear stress of about 1 GPa, and aged them: it put a vacancy (neutral, and +2) or a proton at each O, or a hydride beside each metal atom, relaxed, undid that and relaxed again, and kept any form that was over 0.04 eV lower with no O–O or metal–metal bond. A wider search can still find lower ones. A sputtered or ALD film isn't made so, and its structure may differ.", "known_errors": "Against PySCF's r²SCAN with all electrons in 11 small molecules, the gradients at In, Ga and Zn were on average 10 to 12% too small with the usual potentials, and 2 to 4% with semicore ones, which free the next s and p shells. With either they were about 4% too small at O, and 3% too large at H. In four cells of amorphous InGaZnO₄, semicore potentials raised In's by 10%, Ga's by 9% and Zn's by 4%. No value here is corrected for that. In five defects' cells with the usual potentials, a cutoff of 600 eV or four k-points moved an element's in r²SCAN by under 1% on average. No larger cell was tried, and no second code has repeated a film.", "lab_check": "Against seven measured couplings of Zn, Ga and O in crystalline oxides and hydroxides, r²SCAN's median miss was 20%, which misses our bar of 15%, LAK's 20% and HSE06's 18%. r²SCAN's were 20 to 26% too small at three Ga, 43% at the one Zn, and up to 17% too large at three O. With semicore potentials, which we tried afterwards, its median miss was 18%. We found none at In or H, or in a film.", "series": "Quadrupole couplings: added H atoms in amorphous In–Zn oxide (In:Zn = 2:1)", "cell": {"name": "cell 5, site 96", "atoms_with_no_defect": "In48 Zn24 O96", "side_Å": 12.98, "film's_density_g/cm³": 6.48}, "charge": "+1", "hydrogen_is": "a hydroxyl", "atoms_within_4_Å_of_the_defect_or_described_below,_by_their_numbers_in_this_cell,_xyz_in_Å": "H 168: 0.00 0.00 0.00; O 100: 0.29 -0.43 0.85; O 82: -0.64 1.06 -1.18; O 96: -1.58 -1.75 -0.59; Zn 58: -1.17 2.16 0.33; In 33: 1.68 0.92 1.69; In 24: -1.81 -0.97 1.54; Zn 49: 1.10 1.40 -1.98; O 163: 2.05 1.89 -0.22; In 32: -1.88 -0.30 -2.12; O 161: -2.12 1.11 1.67; In 43: 0.35 -2.94 -0.12; O 106: 1.60 -2.35 -1.79; O 111: -0.78 -2.96 1.70; O 90: 0.21 3.23 1.57; O 74: 3.48 0.02 1.23; O 108: 1.91 -2.87 1.41; O 120: 1.38 -0.33 3.48; In 39: 0.75 -2.32 3.03; Zn 70: 2.66 -0.99 -2.77; O 166: 1.63 0.41 -3.60", "nuclei": [{"nucleus": "²H of atom 168", "is": "a hydroxyl's H", "neighbours_(and_how_many_O_each_metal_has)": "nearest O at 0.994 and 1.71 Å; its O has In at 2.11 Å (5 O), In at 2.28 Å (6 O)", "C_Q_MHz": {"r²SCAN": 0.205, "LAK": 0.202, "HSE06": 0.205}, "η": {"r²SCAN": 0.06, "LAK": 0.06, "HSE06": 0.06}}, {"nucleus": "¹⁷O of atom 100", "is": "a hydroxyl's O", "neighbours_(and_how_many_O_each_metal_has)": "In at 2.11 Å (5 O), In at 2.28 Å (6 O); H at 0.994 Å", "from_the_defect_Å": 0.99, "in_the_perfect_film": "In at 2.07 Å (5 O), In at 2.19 Å (6 O), In at 2.29 Å (6 O), In at 2.40 Å (6 O)", "moved_from_there_Å": 0.46, "in_the_perfect_film_in_r²SCAN": {"C_Q_MHz": -3.6, "η": 0.88}, "C_Q_MHz": {"r²SCAN": 4.41, "LAK": -4.58, "HSE06": 4.57}, "η": {"r²SCAN": 0.94, "LAK": 0.89, "HSE06": 0.87}}, {"nucleus": "¹¹⁵In of atom 24", "is": "the most changed metal within 4 Å", "neighbours": "O at 2.11, 2.13, 2.21, 2.25, 2.28 and 2.28 Å; nearest metal In at 3.26 Å", "from_the_defect_Å": 2.57, "in_the_perfect_film": "O at 2.10, 2.15, 2.19, 2.23, 2.26 and 2.31 Å; nearest metal In at 3.16 Å", "moved_from_there_Å": 0.12, "in_the_perfect_film_in_r²SCAN": {"C_Q_MHz": 143, "η": 0.39}, "C_Q_MHz": {"r²SCAN": 123, "LAK": 122, "HSE06": 130}, "η": {"r²SCAN": 0.32, "LAK": 0.34, "HSE06": 0.34}}], "other_atoms_within_4_Å": {"columns": "the atom (and its neighbours), its distance from the defect in Å, C_Q in MHz in the perfect film in r²SCAN, the same here in r²SCAN, LAK and HSE06, and η here in r²SCAN", "rows": ["O 82 (InZn2) 1.71 5.91 4.71 4.42 4.87 0.40", "O 96 (In4) 2.43 1.45 1.59 1.51 1.72 0.91", "Zn 58 (4 O) 2.48 28.0 23.3 23.7 23.8 0.24", "In 33 (5 O) 2.55 -202 -145 -143 -154 0.71", "Zn 49 (4 O) 2.66 17.8 21.0 21.4 21.4 0.07", "O 163 (In3Zn) 2.80 1.26 -1.13 -1.12 -1.17 0.56", "In 32 (5 O) 2.85 115 75 75 80 0.82", "O 161 (InZn2) 2.92 3.94 3.94 3.68 4.09 0.66", "In 43 (5 O, was 6 O) 2.96 -189 265 262 279 0.59", "O 106 (In3Zn) 3.36 -1.84 -1.73 -1.60 -1.81 0.85", "O 111 (In4) 3.50 -2.07 -1.56 -1.46 -1.66 0.90", "O 90 (In3Zn) 3.60 2.78 2.87 2.80 2.93 0.56", "O 74 (In3Zn) 3.70 1.74 -1.50 -1.54 1.55 1.00", "O 108 (In2Zn, was In3Zn) 3.73 1.16 3.80 3.52 4.02 0.22", "O 120 (In3Zn) 3.76 -1.53 -1.77 -1.72 -1.84 0.43", "In 39 (5 O, was 6 O) 3.89 116 165 162 174 0.88", "Zn 70 (4 O) 3.97 21.4 18.3 18.6 18.8 0.16", "O 166 (In2Zn2) 3.97 -2.39 -2.33 -2.22 -2.46 0.64"]}, "run_times": ["r²SCAN ground state, with core levels and field gradients, in VASP, 2 runs (168 to 169 atoms): 613 to 785 s each on 16 vCPUs (AMD EPYC, Intel Xeon).", "LAK ground state, with core levels and field gradients, in VASP (169 atoms): 929 s on 16 vCPUs (AMD EPYC).", "HSE06 ground state, with core levels and field gradients, in VASP (169 atoms): 2,205 s on 16 vCPUs (Intel Xeon)."]}